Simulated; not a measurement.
{"formula": "YCuSi", "space_group": "I4_1md", "property": "plasma frequency and Fermi velocity", "method": {"name": "r²SCAN", "program": "The DFT code and BoltzTraP2 26.3.1", "known_error": "In our tests on 28 metals, its plasma frequencies missed the measured ones by 13% in the median and were mostly too high, most of all in the magnets Fe and FeSn, at 1.7 and 2.6 times the measured."}, "notes": ["BoltzTraP2 interpolated the bands from 525 irreducible k-points. The sums over the Fermi surface are at 300 K, without spin–orbit coupling. The plasma frequency is Drude's, unscreened. All electrons are taken to have one mean free path λ, which isn't calculated. Correlations that make electrons heavier are left out."], "values": {"plasma_frequency_eV": 4.11, "rms_fermi_velocity_1e5_m_per_s": 4.57, "resistivity_times_mean_free_path_1e-16_ohm_m2": 14.0, "lowest_plasma_frequency_eV": 4.07, "highest_plasma_frequency_eV": 4.2, "resistivity_times_mean_free_path_along_best_axis_1e-16_ohm_m2": 13.2, "resistivity_times_mean_free_path_along_worst_axis_1e-16_ohm_m2": 15.8}, "structure": {"cell": {"a": 4.026, "c": 13.886}, "sites": [["Y", "4a", 0, 0, 0], ["Cu", "4a", 0, 0, 0.4153], ["Si", "4a", 0, 0, 0.5835]], "relaxed_in": "r²SCAN", "starting_structure": "a calculated one from the Alexandria database"}, "ground_state": {"method": "r²SCAN", "program": "dft", "energy_above_hull_meV_per_atom": 32, "magnetic_order": "none"}, "notes_on_the_results": {"notes": ["The plasma frequency is 4.07 eV in the ab plane and 4.20 along c, with a root mean square of 4.11. On their own k-mesh, these sums have 0.58 states per eV and atom at the Fermi level.", "The resistivity times λ is 13.2 × 10⁻¹⁶ Ω m² in the ab plane and 15.8 along c, with a harmonic mean of 14.0.", "The remaining notes are on the crystal's structure and ground state.", "The crystal lies 32 meV per atom above another structure of this formula, a measured one (COD 1542223) in space group P6_3/mmc."]}, "run_times": {"this_property": ["r²SCAN single point with band energies, 2 runs (6 atoms, 400 k-points): 9 s (bands at 87 k-points) and 26 s (bands at 180 k-points) on 4 vCPUs.", "r²SCAN single point with band energies, 3 runs (6 atoms, 400 k-points): from 9 s (bands at 525 k-points) to 32 s (bands at 320 k-points) on 16 vCPUs, summing to 56 s.", "BoltzTraP2, band interpolation and Boltzmann transport, 3 runs (6 atoms, 5 bands): from 5 s (87 irreducible k-points) to 6 s (525 irreducible k-points) on 4 vCPUs (Intel Xeon), summing to 17 s.", "Together these used 18 vCPU-minutes."]}}